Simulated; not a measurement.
{"formula": "K3LiMn2Cl9", "space_group": "P-3m1", "property": "band gap", "method": {"name": "HSE06, without phonons or spin–orbit coupling", "program": "dft", "known_error": "In our tests HSE06 and r²SCAN disagreed on which magnets are half-metals, as on Co₂MnSi and Co₂FeSi, and we have no test of one spin's gap against measurement."}, "notes": ["HSE06 exaggerates a metal's splitting of the spins, and can make a half-metal of one that really has no such gap, or no moments.", "The calculation keeps the crystal's symmetry, so it could miss a gap that needs orbitals or charges to order, or atoms to pair.", "The remaining notes are on the crystal's structure and ground state.", "r²SCAN+U can choose the wrong magnetic order, or give one to a crystal that really has none."], "caution": "The crystal's structure or ground state is in some doubt; see the notes after the results.", "structure": {"cell": {"a": 6.983, "c": 8.607}, "sites": [["K", "1a", 0, 0, 0], ["K", "2d", "1/3", "2/3", 0.3492], ["Li", "1b", 0, 0, 0.5], ["Mn", "2d", "1/3", "2/3", 0.827], ["Cl", "3e", 0.5, 0, 0], ["Cl", "6i", 0.1679, 0.8321, 0.6731]], "relaxed_in": "r²SCAN+U (U = 1.7 eV on Mn)", "starting_structure": "a calculated one from the Alexandria database"}, "values": {"band_gap_eV": 0.0, "gap_of_one_spin_eV": 5.13, "sizes_of_the_largest_moments_within_atomic_spheres_μB": {"Mn": 4.19}}, "ground_state": {"method": "r²SCAN+U", "program": "dft", "energy_above_hull_meV_per_atom": 18, "band_gap_eV": 0.0, "magnetic_order": "ferromagnetic"}, "notes_on_the_results": {"notes": ["It is a half-metal in HSE06: the minority spin has a gap of 5.13 eV, with the Fermi level about 1.2 eV above the gap's lower edge.", "In r²SCAN+U it is a half-metal too.", "The remaining notes are on the crystal's structure and ground state.", "The ground state's Fermi level lies about 0.3 eV below a gap of about 3.1 eV, with 1 hole between them for every 15 atoms.", "The crystal comes out as a metal with its U, which suits insulators: a U favours moments, and an order of charges or orbitals that would open a gap can be missed."]}, "run_times": {"this_property": ["HSE06 single point with band energies (15 atoms, 4×4×4 k-mesh, bands at 4 k-points, spin-polarised): 2.5 min on 16 vCPUs (Intel Xeon).", "HSE06 single point with band energies (15 atoms, 4×4×4 k-mesh, bands at 4 k-points, spin-polarised): 68 s on 32 vCPUs (Intel Xeon).", "PBEsol+U single point, 2 runs (15 atoms, 9 k-points, spin-polarised): 9 to 12 s each on 4 vCPUs (Intel Xeon).", "PBEsol+U search for the lowest filling of the orbitals (15 atoms, 9 k-points, spin-polarised, light settings): 7 s on 4 vCPUs (Intel Xeon).", "Together these used 79 vCPU-minutes."]}}